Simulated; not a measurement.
{"reaction": "SiCl2(NH3) → SiCl2 + NH3", "what": "Loss of NH3 from amminedichlorosilicon as a neutral molecule, in the gas", "ligands": {"NH3": "ammine"}, "about": "Each species is calculated as one uncharged molecule in vacuum, in its lowest form found, whatever its form in a real solid, liquid or vapour. Molecules are chosen to fill series, and some have never been made.", "series": ["Loss of NH3 from MCl2(NH3) as a neutral molecule, in the gas", "Loss of L from SiCl2L as a neutral molecule, in the gas"], "method": {"program": "The DFT code, in Gaussian basis sets, with all electrons and scalar relativity (X2C).", "structures": "Shapes, conformers and spins were searched with the learned potential OrbMol-v2. The lowest few of each spin were then relaxed in PBE0-D3(BJ), which also gave the harmonic vibrations. That used x2c-TZVPPall on C and H, and the energies' basis on other atoms.", "energies": "Single points on those structures, each with a search for lower electronic states, in x2c-TZVPPall (quadruple zeta from K on) with added diffuse functions, and with no counterpoise correction. Open shells are unrestricted, and so is a singlet where that lowers it. Each species has the spin that is lowest in ωB97M-V, which is the main method. ωB97M(2) is a double hybrid.", "CCSD(T)": "On restricted Hartree–Fock orbitals, in x2c-TZVPPall, plus MP2's change on going to x2c-QZVPPall with added diffuse functions. Hf to Hg instead have cc-pwCVTZ-PP and cc-pwCVQZ-PP, with core potentials. The valence is correlated, with any shells just under it, and the rest is frozen. It isn't extrapolated to a complete basis.", "thermal_terms": "An ideal gas at 1 bar, of rigid rotors with PBE0-D3(BJ)'s unscaled harmonic vibrations. The entropy of modes under about 100 cm⁻¹ is damped by Grimme's formula. Only one conformer counts, so entropies and free energies of floppy molecules are rough. All the methods share these terms, and the spin–orbit shift.", "charges_and_bond_orders": "Intrinsic charges and spin populations come from the DFT code's own form of intrinsic atomic orbitals, and bond orders are Wiberg–Mayer indices in similar orbitals.", "spin_orbit_coupling": "Only degenerate radicals' first-order lowering is counted, from their PBE0 orbitals, or for a free atom from the DFT code's built-in PBE atom."}, "check_against_measurements": "This reaction counts as unchecked, as the check had too few cases like it. On 25 measured binding enthalpies of neutral ligands (mostly CO on transition metals, and amines and ethers on group 13), ωB97M-V is off by a mean of 13 kJ/mol (12%), and misses the marks that were set beforehand.", "check_of_the_search": "Of 139 random reactions that were searched again, with 2.5 times the effort and other random starts, 0 of 263 species and 2 of 32 saddles came out over 4 kJ/mol lower. The largest fall in a barrier was 41 kJ/mol (13%). The reaction enthalpies moved by a mean of 0.1 kJ/mol (0.04%). That leaves out 1 whose repeat hadn't ended.", "products_less_reactants": {"enthalpy_at_298_K_kJ_per_mol": {"ωB97M-V": 86.0, "PBE0-D3(BJ)": 94.8, "r²SCAN-D4": 92.3, "ωB97M(2)": 86.1, "CCSD(T)": 83.1}, "agreement": "The 5 values agree on its sign. They span 12 kJ/mol, or 14% of ωB97M-V's.", "its_parts_kJ_per_mol": {"ωB97M-V electronic energy": 96.0, "spin–orbit shift": 0.0, "PBE0-D3(BJ) zero-point energy": -13.4, "heating to 298 K": 3.5}, "PBE0-D3(BJ)_entropy_at_298_K_J_per_mol_K": 139, "ωB97M-V_Gibbs_energy_at_1_bar_kJ_per_mol": {"298 K": 45, "500 K": 16, "700 K": -11}, "D3(BJ)_dispersion's_part_of_PBE0's_value_kJ_per_mol": 8.5}, "the_broken_bond_in_PBE0-D3(BJ)": {"ligand": "NH3", "distances_Å": {"Si–N": 2.035}, "bond_order": 0.53, "relaxed_force_constant_N_per_m": 97, "ligand's_intrinsic_charge_e": 0.29, "ligand's_Bader_charge_e": 0.05, "electronic_energy_to_part_the_unrelaxed_fragments_kJ_per_mol": 112, "their_relaxation_afterwards_kJ_per_mol": {"the rest": -7, "the ligand": -1}}, "ceilings_on_the_rate": {"method": "A rough ceiling, as no path was searched: the equilibrium constant, times the rate at which the two products would rejoin if every collision of hard spheres 5 Å across did so, and at most kT/h. A barrier to rejoining, a change of spin or the need to line up makes the real rate lower, perhaps by powers of ten. It's the forward rate alone, in the high-pressure limit, so a small molecule at a reactor's pressure can be far slower, and a surface far faster. The rates aren't checked against measurements, and an error of 10 kJ/mol changes one 8-fold at 300 °C. The methods share their entropies, whose error can be tenfold too, and isn't in the spread.", "200 °C": {"log10_of_the_rate_per_s": {"ωB97M-V": 7.8, "PBE0-D3(BJ)": 6.8, "r²SCAN-D4": 7.1, "ωB97M(2)": 7.8, "CCSD(T)": 8.1}, "spread_across_methods_in_powers_of_ten": 1.3, "in_ωB97M-V": {"set_by": "the products' parting", "ΔH_kJ_per_mol": 85, "log10_of_the_prefactor_of_exp(−ΔH/RT)_per_s": 17.1}}, "300 °C": {"log10_of_the_rate_per_s": {"ωB97M-V": 9.4, "PBE0-D3(BJ)": 8.6, "r²SCAN-D4": 8.8, "ωB97M(2)": 9.4, "CCSD(T)": 9.6}, "spread_across_methods_in_powers_of_ten": 1.1, "in_ωB97M-V": {"set_by": "the products' parting", "ΔH_kJ_per_mol": 84, "log10_of_the_prefactor_of_exp(−ΔH/RT)_per_s": 17.0}}, "400 °C": {"log10_of_the_rate_per_s": {"ωB97M-V": 10.5, "PBE0-D3(BJ)": 9.8, "r²SCAN-D4": 10.0, "ωB97M(2)": 10.5, "CCSD(T)": 10.7}, "spread_across_methods_in_powers_of_ten": 0.9, "in_ωB97M-V": {"set_by": "the products' parting", "ΔH_kJ_per_mol": 83, "log10_of_the_prefactor_of_exp(−ΔH/RT)_per_s": 16.9}}}, "species": [{"species": "SiCl2(NH3)", "name": "amminedichlorosilicon", "formula": "H3Cl2NSi", "spin": "singlet", "starts_relaxed": {"by the learned potential": 40, "by DFT, until clearly higher": 3}, "in_PBE0-D3(BJ)": {"bonds_to_the_centre": [{"ligand": "Cl", "count": 2, "distances_Å": {"Si–Cl": 2.146}, "bond_order": 0.86, "relaxed_force_constant_N_per_m": 177, "ligand's_intrinsic_charge_e": -0.39}, {"ligand": "NH3", "count": 1, "distances_Å": {"Si–N": 2.035}, "bond_order": 0.53, "relaxed_force_constant_N_per_m": 97, "ligand's_intrinsic_charge_e": 0.29}], "angles_degrees": {"Cl–Si–Cl": [100], "Cl–Si–N": [89]}, "centre's_charge_e": {"intrinsic": 0.5, "Bader": 1.52}, "dipole_moment_D": 5.53, "highest_filled_level_eV": -6.47, "orbital_gap_eV": 5.4, "zero_point_energy_kJ_per_mol": 111.3, "entropy_at_298_K_J_per_mol_K": 335, "strongest_harmonic_infrared_bands_[cm⁻¹,km/mol]": [[437, 129], [722, 70], [1262, 166], [1631, 64], [3585, 50]], "atoms_Å": "Si 0.000 0.000 0.000; Cl 2.133 0.235 0.009; Cl -0.554 1.542 -1.386; N -0.105 1.378 1.494; H -1.063 1.671 1.658; H 0.439 2.189 1.209; H 0.285 1.014 2.358"}}, {"species": "SiCl2", "name": "silicon dichloride", "formula": "Cl2Si", "spin": "singlet", "spins_tried": ["singlet", "triplet"], "starts_relaxed": {"by the learned potential": 14, "by DFT, until clearly higher": 6}, "in_PBE0-D3(BJ)": {"bonds_to_the_centre": [{"ligand": "Cl", "count": 2, "distances_Å": {"Si–Cl": 2.078}, "bond_order": 1.06, "relaxed_force_constant_N_per_m": 239, "ligand's_intrinsic_charge_e": -0.29}], "angles_degrees": {"Cl–Si–Cl": [101]}, "centre's_charge_e": {"intrinsic": 0.58, "Bader": 1.5}, "dipole_moment_D": 0.9, "highest_filled_level_eV": -7.79, "orbital_gap_eV": 4.89, "zero_point_energy_kJ_per_mol": 7.3, "entropy_at_298_K_J_per_mol_K": 282, "strongest_harmonic_infrared_bands_[cm⁻¹,km/mol]": [[196, 2], [512, 273]], "atoms_Å": "Si 0.000 0.000 0.000; Cl -1.897 -0.780 0.335; Cl 0.814 -1.434 -1.265"}}, {"species": "NH3", "name": "ammonia", "formula": "H3N", "smiles": "N", "spin": "singlet"}], "run_times": ["search over shapes, conformers and spins, with the learned potential OrbMol-v2, 3 runs (3 to 7 atoms): 11 to 40 s each on 4 vCPUs (AMD EPYC).", "PBE0-D3(BJ) relaxations and vibrations, in the DFT code, 3 runs (3 to 7 atoms): 7 to 161 s each on 4 vCPUs (AMD EPYC).", "single points in four functionals, with PBE0's charges and bond orders, in the DFT code, 3 runs (3 to 7 atoms): 12 to 71 s each on 4 vCPUs (AMD EPYC).", "CCSD(T) in a triple-zeta basis, and MP2 in a quadruple-zeta one, in the DFT code (7 atoms): 17 s on 8 vCPUs (AMD EPYC).", "CCSD(T) in a triple-zeta basis, and MP2 in a quadruple-zeta one, in the DFT code, 2 runs (3 to 4 atoms): 3 to 5 s each on 4 vCPUs (AMD EPYC).", "PBE0-D3(BJ) single points of the two unrelaxed fragments, in the DFT code (3 atoms): 8 s on 4 vCPUs (AMD EPYC)."]}